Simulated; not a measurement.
{"formula": "Ti4SiB", "space_group": "P4/mcc", "property": "Bader charges", "method": {"name": "r²SCAN, with Bader's analysis of the density", "program": "our DFT code", "known_error": "In our tests on over 100 crystals, our DFT code's and VASP's mean charges of an element differed by 0.01 e in the median, and by about 0.3 e at most, in perchlorates, where our DFT code's match a calculation with all the electrons."}, "notes": ["A Bader charge is not an oxidation state: in a salt it's usually smaller, and in an alloy it also counts how the atoms share the space.", "Our own script averages the atoms' charges, and gives any maximum of the density on a bond between two like atoms of a non-metal or metalloid to those atoms.", "Electrons between the atoms, as in an electride, count as an atom's unless the density has a maximum there."], "values": {"mean_charges_e": {"Ti": 0.86, "Si": -1.59, "B": -1.85}, "mean_basin_volumes_Å3": {"Ti": 12.6, "Si": 19.4, "B": 14.7}}, "structure": {"cell": {"a": 5.907, "c": 4.829}, "sites": [["Ti", "8m", 0.1749, 0.3555, 0], ["Si", "2a", 0, 0, 0.25], ["B", "2c", 0.5, 0.5, 0.25]], "relaxed_in": "r²SCAN", "starting_structure": "a calculated one from the Alexandria database"}, "ground_state": {"method": "r²SCAN", "program": "our DFT code", "energy_above_hull_meV_per_atom": 104, "magnetic_order": "none"}, "run_times": {"this_property": ["Our DFT code, r²SCAN single point with Bader charges (12 atoms, 500 k-points): 50 s on 4 vCPUs (Intel Xeon)."]}}